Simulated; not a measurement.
{"formula": "Ca4Rh2Zn3", "space_group": "C2/m", "property": "plasma frequency and Fermi velocity", "method": {"name": "r²SCAN", "program": "The DFT code and BoltzTraP2 26.3.1", "known_error": "In our tests on 28 metals, its plasma frequencies missed the measured ones by 13% in the median and were mostly too high, most of all in the magnets Fe and FeSn, at 1.7 and 2.6 times the measured."}, "notes": ["BoltzTraP2 interpolated the bands from 2130 irreducible k-points. The sums over the Fermi surface are at 300 K, without spin–orbit coupling. The plasma frequency is Drude's, unscreened. All electrons are taken to have one mean free path λ, which isn't calculated. Correlations that make electrons heavier are left out."], "structure": {"cell": {"a": 15.646, "b": 4.036, "c": 7.043, "beta": 109.71}, "sites": [["Ca", "4i", 0.2288, 0, 0.1834], ["Ca", "4i", 0.4266, 0, 0.6339], ["Rh", "4i", 0.4071, 0, 0.0525], ["Zn", "2a", 0, 0, 0], ["Zn", "4i", 0.0977, 0, 0.7371]], "relaxed_in": "r²SCAN", "starting_structure": "a calculated one from the Alexandria database"}, "values": {"plasma_frequency_eV": 3.32, "rms_fermi_velocity_1e5_m_per_s": 4.44, "resistivity_times_mean_free_path_1e-16_ohm_m2": 21.2, "lowest_plasma_frequency_eV": 2.74, "highest_plasma_frequency_eV": 3.72, "resistivity_times_mean_free_path_along_best_axis_1e-16_ohm_m2": 17.4, "resistivity_times_mean_free_path_along_worst_axis_1e-16_ohm_m2": 30.3}, "ground_state": {"method": "r²SCAN", "program": "dft", "energy_above_hull_meV_per_atom": 16, "magnetic_order": "none"}, "notes_on_the_results": {"notes": ["The plasma frequency is 3.72 eV along b, 3.43 at 9° from the normal to the ab plane and 2.74 at 9° from a, with a root mean square of 3.32. On their own k-mesh, these sums have 0.50 states per eV and atom at the Fermi level.", "The resistivity times λ is 17.4 × 10⁻¹⁶ Ω m² along b, 19.5 at 9° from the normal to the ab plane and 30.3 at 9° from a, with a harmonic mean of 21.2."]}, "run_times": {"this_property": ["r²SCAN single point with band energies, 8 runs (9 atoms, 225 k-points): from 10 s (bands at 112 k-points) to 24 s (bands at 1,065 k-points) on 16 vCPUs (AMD EPYC), summing to 2.2 min.", "BoltzTraP2, band interpolation and Boltzmann transport, 4 runs (9 atoms, 5 bands): from 4 s (112 irreducible k-points) to 21 s (2,130 irreducible k-points) on 4 vCPUs (AMD EPYC), summing to 36 s.", "Together these used 38 vCPU-minutes."]}}